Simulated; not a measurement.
{"formula": "Ca3Cr2Ti3O12", "space_group": "Ia-3d", "property": "band gap", "method": {"name": "HSE06, without phonons or spin–orbit coupling", "program": "dft", "known_error": "In our tests on 44 magnetic insulators of 3d metals, HSE06 missed the measured gap, mostly an edge of absorption, by 0.7 eV on average, and was usually too wide."}, "notes": ["Excitations within a partly filled d shell can absorb light far below this gap.", "The remaining notes are on the crystal's structure and ground state.", "r²SCAN+U can choose the wrong magnetic order, or give one to a crystal that really has none."], "caution": "The crystal's structure or ground state is in some doubt; see the notes after the results.", "values": {"band_gap_eV": 4.52, "gap_type": "direct", "valence_top_at": "Γ", "conduction_bottom_at": "Γ", "least_direct_gap_eV": 4.52, "sizes_of_the_largest_moments_within_atomic_spheres_μB": {"Cr": 2.47}}, "structure": {"cell": {"a": 12.458}, "sites": [["Ca", "24c", 0.125, 0, 0.25], ["Cr", "16a", 0, 0, 0], ["Ti", "24d", 0.375, 0, 0.25], ["O", "96h", 0.0319, 0.0501, 0.649]], "relaxed_in": "r²SCAN+U (U = 1 eV on Cr and 1.4 eV on Ti)", "starting_structure": "a calculated one from the Materials Project"}, "ground_state": {"method": "r²SCAN+U", "program": "dft", "energy_above_hull_meV_per_atom": 21, "band_gap_eV": 3.14, "magnetic_order": "ferrimagnetic", "kind_of_order_is_decided_in_this_method": false}, "notes_on_the_results": {"notes": ["Both edges belong to the majority spin.", "The remaining notes are on the crystal's structure and ground state.", "The magnetic order is undecided, since the lowest states are too close to rank with confidence.", "The gap depends on the order: in r²SCAN+U and on the same k-points, another state, with opposed spins and no net moment, has a gap that is 0.22 eV wider."]}, "run_times": {"this_property": ["HSE06 single point (80 atoms, 2×2×2 k-mesh, spin-polarised): 91 s on 32 vCPUs (AMD EPYC)."]}}